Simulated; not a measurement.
{"formula": "CsIn3", "space_group": "I-4m2", "property": "effective masses", "method": {"name": "r²SCAN without spin–orbit coupling or phonons, as the bare bands' conductivity masses, averaged over each edge's carriers at 300 K", "program": "The DFT code and BoltzTraP2 26.3.1", "known_error": "In our tests against HSE06 with spin–orbit coupling, r²SCAN's mean masses were 8% off for the electrons of 12 semiconductors and 13% off for the holes of nine, which were mostly too light."}, "notes": ["A carrier's mass is the harmonic mean over directions.", "The distance to the next band is the least at one k-point, among the states within 0.1 eV of the edge.", "Coordinates of k are in the reciprocal axes of the conventional cell."], "caution": "The crystal's structure or ground state is in some doubt; see the notes after the results.", "values": {"electron_mass_mₑ": 0.15, "electron_masses_by_direction_mₑ": {"in the ab plane": 0.11, "along c": 0.37}, "electron_density_of_states_mass_mₑ": 0.36, "effective_density_of_conduction_states_at_300_K_per_cm3": 5.4e+18, "conduction_bottom_at": "near k = (0.38, 0.38, 1)", "distance_to_the_next_conduction_band_eV": 0.41, "hole_mass_mₑ": 0.21, "hole_masses_by_direction_mₑ": {"in the ab plane": 0.15, "along c": 0.93}, "hole_density_of_states_mass_mₑ": 1.3, "effective_density_of_valence_states_at_300_K_per_cm3": 3.9e+19, "valence_top_at": "near k = (0.38, 0.38, 0)", "distance_to_the_next_valence_band_eV": 0.4}, "structure": {"cell": {"a": 7.128, "c": 16.921}, "sites": [["Cs", "2a", 0, 0, 0], ["Cs", "4f", 0, 0.5, 0.1271], ["In", "2b", 0, 0, 0.5], ["In", "8i", 0.2068, 0, 0.221], ["In", "8i", 0.3035, 0, 0.3911]], "relaxed_in": "r²SCAN", "starting_structure": "a measured one from the Crystallography Open Database"}, "ground_state": {"method": "r²SCAN", "program": "dft", "energy_above_hull_meV_per_atom": 0, "magnetic_order": "none"}, "notes_on_the_results": {"notes": ["The remaining notes are on the crystal's structure and ground state.", "In r²SCAN, a gap as narrow as this crystal's is often half the real one, or less."]}, "run_times": {"this_property": ["r²SCAN single point with band energies, 2 runs (12 atoms, 75 k-points): 15 s (bands at 2 k-points) and 22 s (bands at 20 k-points) on 4 vCPUs (AMD EPYC).", "r²SCAN single point with band energies, 5 runs (12 atoms, 75 k-points): from 32 s (bands at 128 k-points) to 55 s (bands at 320 k-points) on 16 vCPUs (AMD EPYC), summing to 3.5 min.", "BoltzTraP2, band interpolation and Boltzmann transport (12 atoms, 4 bands, 604 irreducible k-points): 12 s on 4 vCPUs (AMD EPYC).", "Together these used 59 vCPU-minutes."]}}